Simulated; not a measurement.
{"step": "CH2C(CH2)NH2* → CH2C(CH2)NH* + H*", "face": "θ-CuAl₂(001)", "about": "Part of a network of reactions for the thermal atomic layer deposition of CuAl2 on itself. The slab was cut from the crystal at rev-vdW-DF2's lattice (a = 6.044, c = 4.870 Å), and is 7.1 Å thick, with its lowest 55% of atoms held and Al outermost. In rev-vdW-DF2 it had the lowest surface energy of 29 endings of 9 low-index faces that aren't polar, each in its smallest cell, at chemical potentials midway between those of the film's equilibria with its two neighbouring solids. In rev-vdW-DF2's tests of this slab with Cl, CO and an adatom, a finer k-mesh than the energies' moved an energy of adsorption by up to 0.07 eV (5.8%), a wider cell (where the site was the same) by 0.02 eV (1.8%), and more held layers by 0.10 eV (8.0%), where the percentages are of those energies' mean size. The film is taken to be this form of the crystal, though it may grow in another, or be amorphous.", "method": "Plane-wave PAW DFT in our DFT code. rev-vdW-DF2 made the structures and vibrations, from starts that learned potentials proposed, and r²SCAN+rVV10, optB88-vdW and RPBE are single points on those structures. optB88-vdW is close kin to rev-vdW-DF2, so their agreement shows little, and RPBE has no dispersion, so it binds large fragments too weakly. A star marks what is adsorbed. Each fragment is alone in its cell on a clean face, where a film that grows is crowded and rough. Energies are electronic, with no zero-point energy unless they say so. The slab is Al64Cu24, with its lowest 48 atoms held, in a cell of 1.46 nm² by 22.5 Å, with a dipole correction. Its k-mesh is 3×3 for structures and 3×3 for energies, which are extrapolated from a Gaussian smearing of 0.2 eV. Each energy had a search for lower electronic states. rev-vdW-DF2's also tested for a magnet, and the other methods have spin only where it found one. Wavenumbers are with the slab held still, so by the reduced mass the stretch of a bond to one of its atoms is too low, by up to about half where that atom is much the lighter. Reactants and products are each at their lowest found, and apart, from runs that aren't among those timed here. Atoms count as bonded within 1.22 times the sum of their covalent radii plus 0.1 Å, and hollows of different stacking aren't told apart.", "search": "The learned potential PET-MAD began 18 scans and 40 guesses with the bonds half made, and refined the lowest, which it also tried at 24 other places. Another learned potential climbed from 32 copies of the lowest tops. DFT tried 3 of the lowest paths, and a lower one may exist. Moves between sites and conformers are taken to be faster than the step. One calculator jumped between all these structures, which is the likely cause of any warning on its trajectory's energy.", "known_errors": ["Against 15 barriers of small molecules on Ru, Rh, Ir and NiAl, derived from measurements (three are those of functionals that match molecular beams, one of them RPBE), the mean absolute error was 0.41 eV (46% of the mean size) in rev-vdW-DF2, 0.50 (55%) in r²SCAN+rVV10, 0.35 (39%) in optB88-vdW and 0.16 (18%) in RPBE. On average rev-vdW-DF2 put the 7 from the gas 0.56 eV (77%) too low, the 5 splittings on the surface 0.29 eV (31%) too low and the 3 recombinations 0.28 eV (22%) too high. In rev-vdW-DF2, 29 differences between them of over 0.2 eV (0.87 on average) were 58% off, and 86% had the right sign. So rev-vdW-DF2 missed our pass mark (0.2 eV and 25%, with differences under 50% off and 85% right in sign). RPBE met it. Trends between faces are barely tested. No measured case had a halogen, a precursor or a large ligand, or was on Mo or a silicide.", "A random 162 steps were searched again on PET-MAD alone, about three times as hard and from another seed. In rev-vdW-DF2 its top was over 0.1 eV lower (about 14% of a typical barrier) in 24, and that much higher in 11. Only 10 of the lower ones were converged saddles that lead to the products, and those were at most 0.5 eV lower.", "As a test of the program alone, VASP made r²SCAN+rVV10 single points on the same structures for 1099 steps of smaller fragments without spin. Its barriers differed from our DFT code's by a mean 0.004 eV (0.6% of their mean size), and by at most 0.03."], "outcome": "The top is a saddle that was converged on DFT's forces, with a negative curvature along its mode. DFT relaxations from its two sides gave the structures before and after it. Those could stop at 0.05 eV/Å, so either may be a shelf and no true minimum.", "top_above_the_reactants_eV": {"rev-vdW-DF2": 0.99, "r²SCAN+rVV10": 1.0, "optB88-vdW": 0.99, "RPBE": 1.21, "range": "0.22 eV, 21% of their mean size (0.01 eV without RPBE)"}, "reaction_energy_eV": {"rev-vdW-DF2": -0.6, "r²SCAN+rVV10": -0.77, "optB88-vdW": -0.73, "RPBE": -0.46, "range": "0.31 eV, 48% of their mean size (0.17 eV without RPBE)", "signs": "agree"}, "rates": {"about": "By transition-state theory, at kT/h over the highest in free energy of the top and the two sides, with no tunnelling, diffusion or count of equivalent paths. Where two fragments meet, a constant is per site, and is to be multiplied by both coverages. The adsorbate's atoms vibrate harmonically on a rigid slab, with imaginary modes and those under 50 cm⁻¹ raised to that, which understates the entropy of what is loosely bound.", "°C": [200, 300, 400], "forward": {"rev-vdW-DF2_zero_point_change_to_the_top_eV": -0.21, "rev-vdW-DF2_prefactor_over_the_top_at_300_°C_per_s": "1.2e+12", "log10_rate_constant_per_s": {"rev-vdW-DF2": [3.8, 5.3, 6.3], "r²SCAN+rVV10": [3.7, 5.2, 6.2], "optB88-vdW": [3.8, 5.3, 6.3], "RPBE": [1.4, 3.3, 4.6], "range": [2.4, 2.0, 1.7], "range_without_RPBE": [0.1, 0.1, 0.1]}}, "backward": {"rev-vdW-DF2_zero_point_change_to_the_top_eV": -0.08, "rev-vdW-DF2_prefactor_over_the_top_at_300_°C_per_s": "7.4e+12", "log10_rate_constant_per_s": {"rev-vdW-DF2": [-3.2, -0.4, 1.6], "r²SCAN+rVV10": [-5.3, -2.1, 0.2], "optB88-vdW": [-4.7, -1.6, 0.6], "RPBE": [-4.1, -1.1, 1.0], "range": [2.1, 1.7, 1.4], "range_without_RPBE": [2.1, 1.7, 1.4]}}}, "in_rev-vdW-DF2": {"apart": {"CH2C(CH2)NH2*": "C to 1 Al (×2)", "CH2C(CH2)NH*": "C to 1 Al (×2); N to 1 Al", "H*": "H to 1 Al"}, "along_the_path": {"before": {"eV_against_the_top_on_the_structures_mesh": -0.97, "parting_N8–H10_Å": 1.02, "bonded": "C to 1 Al (×2); N to 1 Al"}, "top": {"eV_against_the_top_on_the_structures_mesh": 0.0, "parting_N8–H10_Å": 1.43, "bonded": "C to 1 Al (×2); N to 1 Al; H to 1 Al"}, "after": {"eV_against_the_top_on_the_structures_mesh": -1.28, "parting_N8–H10_Å": 3.17, "bonded": "C to 1 Al (×2); N to 1 Al; H to 1 Al"}}, "at_the_top": {"bonds_to_the_slab_Å": {"C1–Al(s)": [2.07], "C5–Al(s)": [2.21], "N8–Al(s)": [1.98], "H10–Al(s)": [1.93]}, "own_bonds_Å": {"C1–C4": 1.44, "C4–C5": 1.41, "C4–N8": 1.41}, "bader_charge_e": -1.6, "bader_charges_e": {"C1": -0.53, "C4": 0.33, "C5": -0.43, "N8": -1.27}, "work_function_eV": {"clean": 4.06, "with_it": 3.75}, "largest_move_of_a_slab_atom_Å": 0.57, "wavenumbers_cm-1": "1523i 133 142 198 265 338 352 456 484 635 644 683 736 810 855 907 929 966 1000 1039 1139 1306 1324 1416 1457 2973 2992 3056 3075 3280", "structure_Å": "C1 0.00 0.00 2.21; H2 0.70 0.77 2.58; H3 -1.00 0.08 2.65; C4 0.54 -1.33 2.24; C5 -0.27 -2.48 2.35; H6 0.24 -3.44 2.53; H7 -1.22 -2.37 2.90; N8 1.88 -1.47 1.84; H9 2.38 -2.21 2.38; H10 2.50 -0.20 1.64; Al(s) -0.20 0.47 0.20; Al(s) -0.92 -2.85 0.27; Al(s) 2.12 -1.84 -0.09; Al(s) 3.06 1.13 0.36"}}, "notes_on_the_results": {"doubts": ["CH2C(CH2)NH* moves an atom of the slab by 0.85 Å, so it doesn't simply lie on the face as that was cut."]}, "run_times": ["a search for a fragment's poses with the learned potential PET-MAD (98 atoms): 517 s on 16 vCPUs (Intel Xeon).", "a search for a step's saddles with the learned potential PET-MAD (98 atoms): 949 s on 16 vCPUs (AMD EPYC).", "rev-vdW-DF2 search for a saddle and its ends in our DFT code, with the learned potential PET-MAD choosing the steps (98 atoms): 1,113 s on 16 vCPUs (AMD EPYC).", "rev-vdW-DF2 relaxation of a slab in our DFT code (88 atoms): 45 s on 16 vCPUs (AMD EPYC).", "rev-vdW-DF2 single point on a slab in our DFT code, with a search for lower electronic states, 3 runs (88 to 98 atoms): 23 to 232 s each on 16 vCPUs (AMD EPYC).", "r²SCAN+rVV10 single point on a slab in our DFT code, with a search for lower electronic states, 2 runs (88 to 98 atoms): 96 to 194 s each on 16 vCPUs (AMD EPYC, Intel Xeon).", "optB88-vdW single point on a slab in our DFT code, with a search for lower electronic states, 2 runs (88 to 98 atoms): 29 to 45 s each on 16 vCPUs (AMD EPYC).", "RPBE single point on a slab in our DFT code, with a search for lower electronic states, 2 runs (88 to 98 atoms): 28 to 34 s each on 16 vCPUs (AMD EPYC).", "searches for saddles and their ends with a learned potential, and not DFT (98 atoms): 12 s on one shared H100.", "rev-vdW-DF2 force constants of an adsorbate by finite differences in our DFT code, 2 runs (98 atoms): 775 to 842 s each on 16 vCPUs (AMD EPYC)."]}